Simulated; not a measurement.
{"material": "Nb on AlAs(110)", "family": "semiconductors under one contact", "design": {"semiconductor": "AlAs", "face": "(110)", "contact": "Nb"}, "name": "Nb on AlAs(110)", "semiconductor": "AlAs", "semiconductor_face": "(110)", "contact": "Nb", "contact_structure": "bcc", "contact_space_group": "Im-3m", "spin": "none, so any magnetic order is left out", "terminating_element": null, "segregated_element": null, "method": "Periodic cells of alternating semiconductor and contact, each with two interfaces and its own orientation of the contact, which takes the strain. The learned potential PET-MAD chose each cell's endings and arrangement. Our DFT code then relaxed all but the semiconductor's middle in r²SCAN (PAW, 480 eV). A barrier joins r²SCAN's Fermi level to the bulk's HSE06 band edges through the electrostatic potential in that middle, with spin–orbit coupling in the valence edge. It and the interface energy are means of the cell's two interfaces. The interface energy is against the bulk semiconductor and the strained contact, whose strain energy is the learned potential's, at the chemical potentials given, and against the pure element for any added atoms. A relaxation has settled once its forces are under 0.12 eV/Å and the next step promises under 0.03 eV, or once they are under 0.35 eV/Å and two steps have gained under 0.03 eV.", "check_against_measurements": {"summary": "The calculated electron barriers were compared with 84 published values, for cleanly laid metals and a few silicides on 16 semiconductors, and their difference between two semiconductors under one contact was 0.42 eV off (root mean square), or 0.38 eV without two partly finished cases. Diamond, SiC, GaN and ZnO were then set aside, as their barriers had been 0.6 to 1.2 eV off in separate checks of changing the contact, and on the other eleven it was 0.30 eV off, against 0.58 eV for predicting none, with barriers that were 0.16 eV too low on average, and nearly 0.4 eV on ZnS, ZnTe and CdTe. The difference between two contacts on one III–V crystal was worse than predicting none, and so was that between two nitrides or other such compounds on Si or Ge. On Ge, counting a later comparison, six of the seven contacts that were calculated under 0.35 eV measure 0.49 to 0.60. The ordered alloys, InAs, GaSb, AlSb, AlP, BP, BAs, BeTe, CdSe, the polar faces of CdS, compound contacts on any of these but Si and Ge, hole barriers, interface energies and the effect of changing the face are unchecked.", "properties": {"electron barrier": {"bar": "missed, with an error in a change of 0.42 eV, against a bar of 0.40 and 1.50 for predicting no change, once two partly finished cases are counted", "least_change_taken_as_resolved": "0.45 eV"}}, "failed": {"a barrier's change between two contacts on one III–V crystal": "an error in a change of 0.22 eV, against a bar of 0.40 and 0.17 for predicting no change", "a barrier's change between two nitrides or other such compounds on Si or Ge": "an error in a change of 0.36 eV, against a bar of 0.40 and 0.26 for predicting no change"}}, "notes": ["arsenic's chemical potential is against its layers as r²SCAN relaxed them, which lie much further apart than in grey arsenic", "every interface is clean and at 0 K; the search lets the outer 3 to 4 Å of each crystal mix, which for a reactive metal can take up most or all of the contact, as that may be only 11 Å thick", "the search is short and can miss the lowest arrangement, and the barriers have no image lowering or band bending", "the k-mesh is shifted to leave out the zone's centre, so states at a band's very edge aren't sampled; a negative barrier means that the Fermi level lies in the band, and its size is rough", "VASP supplied the band edges' small steps from the k-mesh to the true extrema, and the spin–orbit shift"], "caution": "Some of these results are doubtful; see the notes after them.", "electron_barrier_eV": 0.58, "hole_barrier_eV": 1.41, "hse06_band_gap_eV": 1.99, "interface_energy_J_per_m2": 0.61, "values_are": "means over the cells", "cells_without_a_result": 0, "barrier_standard_error_eV": 0.18, "barrier_standard_error_is": "from these cells' scatter", "chemical_potentials_against_the_elements_eV": {"Al": -0.63, "As": -0.63, "Nb": 0.0}, "cells": [{"contact_face": "(110)", "contact_strains_percent": [-0.8, -0.8], "area_angstrom2": 45.6, "formula": "Al24As26Nb36", "electron_barrier_eV": 0.46, "hole_barrier_eV": 1.53, "interface_energy_J_per_m2": 0.61, "rough_electron_barriers_at_the_semiconductors_upper_and_lower_faces_from_the_field_in_its_middle_eV": [0.37, 0.55], "k_mesh": [6, 4, 1], "largest_force_eV_per_angstrom": 0.093, "relaxation_settled": true, "thickest_mixed_layer_angstrom": 0.3, "contact_atoms": 36, "contact_atoms_over_3.6_angstrom_from_the_semiconductors": 18, "structure_from_the_learned_potential": {"lattice_angstrom": [[0.0, 5.676, 0.0], [-8.028, 0.0, 0.0], [3.294, 2.611, 38.699]], "species": ["Nb", "Nb", "Nb", "Nb", "Nb", "Nb", "As", "As", "Nb", "Nb", "Nb", "Nb", "As", "Al", "As", "Al", "Al", "Al", "As", "As", "Al", "As", "Al", "As", "Al", "As", "Al", "As", "Al", "As", "Al", "As", "Al", "As", "Al", "As", "Al", "As", "Al", "As", "Al", "As", "Al", "As", "Al", "As", "Al", "As", "As", "As", "Al", "Al", "Al", "Al", "As", "As", "Nb", "As", "Nb", "Al", "Al", "As", "Nb", "Nb", "Nb", "Nb", "Nb", "Nb", "Nb", "Nb", "Nb", "Nb", "Nb", "Nb", "Nb", "Nb", "Nb", "Nb", "Nb", "Nb", "Nb", "Nb", "Nb", "Nb", "Nb", "Nb"], "cartesian_positions_angstrom": [[-4.421, 5.052, -14.747], [-7.036, 3.981, -14.689], [-4.414, 2.177, -14.693], [-7.086, 1.191, -14.604], [-1.708, 3.079, -14.512], [-1.707, 0.26, -14.496], [-3.385, 4.146, -12.526], [-0.097, 4.772, -12.438], [-3.133, 1.388, -12.362], [-5.66, 0.26, -12.308], [-5.816, 3.113, -12.293], [-0.364, 1.992, -12.169], [-6.265, 1.656, -10.111], [-4.112, 5.533, -10.167], [-2.017, 1.37, -9.975], [-0.011, 5.628, -10.032], [-2.007, 2.83, -8.015], [-6.007, 2.851, -7.986], [-4.006, 4.256, -8.064], [-8.018, 4.235, -8.033], [-4.014, 0.0, -6.021], [-6.021, 1.419, -6.021], [0.0, 0.0, -6.021], [-2.007, 1.419, -6.021], [-2.007, 2.838, -4.014], [-4.014, 4.257, -4.014], [-6.021, 2.838, -4.014], [0.0, 4.257, -4.014], [0.0, 0.0, -2.007], [-2.007, 1.419, -2.007], [-4.014, 0.0, -2.007], [-6.021, 1.419, -2.007], [-6.021, 2.838, 0.0], [0.0, 4.257, 0.0], [-2.007, 2.838, 0.0], [-4.014, 4.257, 0.0], [-4.014, 0.0, 2.007], [-6.021, 1.419, 2.007], [0.0, 0.0, 2.007], [-2.007, 1.419, 2.007], [-2.007, 2.838, 4.014], [-4.014, 4.257, 4.014], [-6.021, 2.838, 4.014], [0.0, 4.257, 4.014], [0.0, 0.0, 6.021], [-2.007, 1.419, 6.021], [-4.014, 0.0, 6.021], [-6.021, 1.419, 6.021], [-8.028, 4.208, 8.008], [-4.014, 4.263, 8.06], [-2.03, 2.839, 8.003], [-6.001, 2.838, 8.011], [-8.018, 5.572, 9.994], [-4.035, 5.625, 10.107], [-6.011, 1.451, 10.03], [-1.897, 1.55, 10.098], [-7.896, 1.449, 12.197], [-7.942, 4.276, 12.246], [-2.353, 5.707, 12.272], [-5.036, 1.89, 12.32], [-2.258, 2.919, 12.375], [-4.827, 4.792, 12.471], [-6.464, 5.809, 14.334], [-6.482, 2.958, 14.379], [-3.75, 0.953, 14.49], [-3.727, 3.782, 14.566], [-1.108, 4.801, 14.565], [-1.109, 1.898, 14.655], [-5.141, 4.762, 16.833], [-5.111, 1.922, 16.85], [-7.771, 3.833, 16.862], [-7.745, 0.993, 16.899], [-2.453, 5.696, 16.949], [-2.436, 2.855, 16.948], [-3.786, 0.962, 19.288], [-3.788, 3.798, 19.293], [-6.439, 2.867, 19.291], [-1.078, 1.92, 19.29], [-6.436, 5.707, 19.278], [-1.078, 4.757, 19.293], [-5.131, 1.909, 21.737], [-5.112, 4.74, 21.716], [-7.771, 3.82, 21.693], [-2.466, 2.866, 21.628], [-7.746, 0.976, 21.711], [-2.413, 5.687, 21.643]]}, "structure_relaxed_in_r2scan": {"lattice_angstrom": [[0.0, 5.676, 0.0], [-8.028, 0.0, 0.0], [3.343, 2.779, 38.549]], "species": ["Nb", "Nb", "Nb", "Nb", "Nb", "Nb", "As", "As", "Nb", "Nb", "Nb", "Nb", "As", "Al", "As", "Al", "Al", "Al", "As", "As", "Al", "As", "Al", "As", "Al", "As", "Al", "As", "Al", "As", "Al", "As", "Al", "As", "Al", "As", "Al", "As", "Al", "As", "Al", "As", "Al", "As", "Al", "As", "Al", "As", "As", "As", "Al", "Al", "Al", "Al", "As", "As", "Nb", "As", "Nb", "Al", "Al", "As", "Nb", "Nb", "Nb", "Nb", "Nb", "Nb", "Nb", "Nb", "Nb", "Nb", "Nb", "Nb", "Nb", "Nb", "Nb", "Nb", "Nb", "Nb", "Nb", "Nb", "Nb", "Nb", "Nb", "Nb"], "cartesian_positions_angstrom": [[-4.401, 5.085, -14.699], [-7.023, 4.019, -14.64], [-4.396, 2.213, -14.634], [-7.062, 1.214, -14.559], [-1.7, 3.087, -14.479], [-1.701, 0.301, -14.469], [-3.346, 4.2, -12.465], [-0.144, 4.784, -12.421], [-3.13, 1.418, -12.32], [-5.68, 0.292, -12.278], [-5.775, 3.151, -12.247], [-0.338, 2.015, -12.125], [-6.303, 1.697, -10.113], [-4.127, 5.483, -10.17], [-2.014, 1.319, -9.954], [0.02, 5.591, -10.049], [-2.009, 2.827, -8.04], [-6.018, 2.853, -7.994], [-4.018, 4.253, -8.044], [-8.021, 4.24, -8.018], [-4.014, 0.0, -6.021], [-6.021, 1.419, -6.021], [0.0, 0.0, -6.021], [-2.007, 1.419, -6.021], [-2.007, 2.838, -4.014], [-4.014, 4.257, -4.014], [-6.021, 2.838, -4.014], [0.0, 4.257, -4.014], [0.0, 0.0, -2.007], [-2.007, 1.419, -2.007], [-4.014, 0.0, -2.007], [-6.021, 1.419, -2.007], [-6.021, 2.838, 0.0], [0.0, 4.257, 0.0], [-2.007, 2.838, 0.0], [-4.014, 4.257, 0.0], [-4.014, 0.0, 2.007], [-6.021, 1.419, 2.007], [0.0, 0.0, 2.007], [-2.007, 1.419, 2.007], [-2.007, 2.838, 4.014], [-4.014, 4.257, 4.014], [-6.021, 2.838, 4.014], [0.0, 4.257, 4.014], [0.0, 0.0, 6.021], [-2.007, 1.419, 6.021], [-4.014, 0.0, 6.021], [-6.021, 1.419, 6.021], [-8.036, 4.205, 7.984], [-3.996, 4.27, 8.048], [-2.026, 2.823, 8.032], [-5.99, 2.854, 8.017], [-8.007, 5.557, 9.971], [-4.016, 5.622, 10.109], [-6.007, 1.415, 9.974], [-1.868, 1.543, 10.117], [-7.904, 1.51, 12.142], [-8.046, 4.311, 12.201], [-2.47, 5.77, 12.339], [-5.058, 1.894, 12.26], [-2.332, 2.991, 12.299], [-4.958, 4.711, 12.394], [-6.444, 5.948, 14.328], [-6.474, 3.07, 14.342], [-3.739, 1.149, 14.527], [-3.69, 3.98, 14.55], [-1.068, 4.962, 14.542], [-1.1, 2.054, 14.576], [-5.103, 4.922, 16.833], [-5.072, 2.097, 16.815], [-7.73, 4.011, 16.845], [-7.71, 1.17, 16.854], [-2.393, 5.868, 16.91], [-2.377, 3.044, 16.894], [-3.725, 1.138, 19.229], [-3.718, 3.971, 19.242], [-6.371, 3.062, 19.221], [-1.021, 2.107, 19.218], [-6.37, 5.906, 19.212], [-1.009, 4.942, 19.233], [-5.055, 2.087, 21.642], [-5.041, 4.94, 21.637], [-7.703, 4.018, 21.61], [-2.388, 3.055, 21.569], [-7.686, 1.184, 21.616], [-2.346, 5.9, 21.586]]}}, {"contact_face": "(100)", "contact_strains_percent": [5.3, -0.8], "area_angstrom2": 68.4, "formula": "Al37As41Nb48", "electron_barrier_eV": 0.93, "hole_barrier_eV": 1.06, "interface_energy_J_per_m2": 0.49, "depth_of_the_deepest_atom_whose_bonding_differs_from_the_bulks_angstrom": 3.8, "k_mesh": [4, 4, 1], "largest_force_eV_per_angstrom": 0.087, "relaxation_settled": true, "thickest_mixed_layer_angstrom": 0.0, "contact_atoms": 48, "contact_atoms_over_3.6_angstrom_from_the_semiconductors": 24, "structure_from_the_learned_potential": {"lattice_angstrom": [[4.014, 5.676, 0.0], [-8.028, 5.676, 0.0], [-1.315, 0.89, 38.624]], "species": ["Nb", "Nb", "Nb", "Nb", "Nb", "Nb", "Nb", "Nb", "Nb", "Nb", "Nb", "Nb", "Nb", "Nb", "Nb", "Nb", "Nb", "Nb", "As", "As", "As", "As", "As", "Al", "Al", "Al", "Al", "Al", "As", "As", "As", "Al", "As", "Al", "As", "Al", "As", "Al", "As", "Al", "As", "Al", "As", "Al", "As", "Al", "As", "Al", "As", "Al", "As", "Al", "As", "Al", "As", "Al", "As", "Al", "As", "Al", "As", "Al", "As", "Al", "As", "Al", "As", "Al", "As", "Al", "As", "Al", "As", "As", "As", "As", "Al", "Al", "Al", "Al", "Al", "As", "As", "As", "Al", "Al", "As", "Al", "As", "Al", "Al", "Al", "As", "As", "As", "As", "Nb", "Nb", "Nb", "Nb", "Nb", "Nb", "Nb", "Nb", "Nb", "Nb", "Nb", "Nb", "Nb", "Nb", "Nb", "Nb", "Nb", "Nb", "Nb", "Nb", "Nb", "Nb", "Nb", "Nb", "Nb", "Nb", "Nb", "Nb", "Nb", "Nb"], "cartesian_positions_angstrom": [[-1.983, 5.771, -15.226], [0.033, 8.617, -15.231], [-4.65, 7.653, -15.136], [0.712, 3.864, -15.149], [-2.626, 10.518, -15.134], [2.736, 6.727, -15.148], [0.4, 6.248, -13.639], [-2.313, 8.16, -13.59], [-1.609, 3.404, -13.616], [-4.964, 10.045, -13.582], [-4.311, 5.313, -13.522], [-6.966, 7.21, -13.46], [-1.923, 5.816, -12.024], [0.028, 8.573, -12.054], [-4.585, 7.678, -11.859], [0.698, 3.856, -11.855], [-2.616, 10.507, -11.87], [2.788, 6.774, -11.782], [0.34, 6.292, -10.915], [-4.952, 10.016, -10.897], [-1.751, 3.514, -10.822], [-2.248, 8.115, -10.676], [-6.834, 7.16, -10.509], [-4.189, 5.218, -10.522], [2.095, 5.774, -8.98], [-6.098, 8.386, -8.047], [-2.029, 8.619, -8.088], [-1.93, 2.868, -8.179], [-3.999, 4.329, -8.124], [0.139, 4.334, -8.027], [-4.142, 9.906, -7.935], [-4.014, 5.676, -6.021], [-2.007, 7.095, -6.021], [-8.028, 5.676, -6.021], [-6.021, 7.095, -6.021], [0.0, 5.676, -6.021], [-2.007, 1.419, -6.021], [-2.007, 8.514, -4.014], [-4.014, 4.257, -4.014], [-6.021, 8.514, -4.014], [-4.014, 9.934, -4.014], [-2.007, 2.838, -4.014], [0.0, 4.257, -4.014], [-4.014, 5.676, -2.007], [-2.007, 7.095, -2.007], [0.0, 0.0, -2.007], [-6.021, 7.095, -2.007], [0.0, 5.676, -2.007], [-2.007, 1.419, -2.007], [-2.007, 8.514, 0.0], [-4.014, 4.257, 0.0], [-6.021, 8.514, 0.0], [-4.014, 9.934, 0.0], [-2.007, 2.838, 0.0], [0.0, 4.257, 0.0], [-4.014, 5.676, 2.007], [-2.007, 7.095, 2.007], [-8.028, 5.676, 2.007], [-6.021, 7.095, 2.007], [0.0, 5.676, 2.007], [-2.007, 1.419, 2.007], [-2.007, 8.514, 4.014], [-4.014, 4.257, 4.014], [2.007, 2.838, 4.014], [-4.014, 9.934, 4.014], [-2.007, 2.838, 4.014], [0.0, 4.257, 4.014], [-4.014, 5.676, 6.021], [-2.007, 7.095, 6.021], [-8.028, 5.676, 6.021], [-6.021, 7.095, 6.021], [0.0, 5.676, 6.021], [-2.007, 1.419, 6.021], [0.012, 4.228, 8.009], [-4.041, 9.951, 8.025], [-4.023, 4.263, 8.032], [-2.028, 2.849, 8.002], [-2.032, 8.545, 8.033], [-5.989, 8.455, 8.074], [-0.02, 5.776, 9.908], [-4.018, 11.475, 9.944], [1.953, 7.168, 10.049], [-2.05, 7.122, 10.074], [-5.886, 6.947, 10.11], [-3.833, 5.346, 10.254], [-2.534, 3.342, 11.688], [-0.221, 4.227, 11.728], [1.845, 2.986, 11.814], [-4.173, 10.052, 11.905], [-2.494, 8.269, 12.2], [-0.65, 4.767, 14.043], [-4.053, 11.338, 14.043], [-3.28, 6.56, 13.996], [1.421, 7.5, 14.058], [-1.346, 9.528, 14.038], [-6.121, 8.519, 14.297], [-3.045, 4.213, 15.186], [-0.971, 7.173, 15.238], [-5.635, 6.144, 15.242], [-3.691, 8.917, 15.3], [-0.371, 2.335, 15.422], [1.654, 5.211, 15.463], [-0.676, 4.74, 16.887], [-3.345, 6.636, 16.841], [-4.018, 11.331, 16.912], [-1.323, 9.441, 16.864], [1.325, 7.581, 16.956], [-6.019, 8.495, 17.037], [-2.994, 4.271, 18.491], [-1.0, 7.096, 18.503], [-5.677, 6.132, 18.52], [-3.66, 8.989, 18.529], [-0.333, 2.362, 18.597], [1.677, 5.209, 18.611], [-3.986, 11.361, 20.221], [-1.31, 9.471, 20.146], [1.364, 7.584, 20.201], [-5.994, 8.519, 20.232], [-3.321, 6.631, 20.146], [-0.65, 4.745, 20.197], [1.721, 5.234, 21.838], [-3.634, 9.01, 21.783], [-0.96, 7.12, 21.758], [-0.288, 2.391, 21.84], [-5.645, 6.176, 21.799], [-2.958, 4.282, 21.766]]}, "structure_relaxed_in_r2scan": {"lattice_angstrom": [[4.014, 5.676, 0.0], [-8.028, 5.676, 0.0], [-1.391, 0.787, 38.511]], "species": ["Nb", "Nb", "Nb", "Nb", "Nb", "Nb", "Nb", "Nb", "Nb", "Nb", "Nb", "Nb", "Nb", "Nb", "Nb", "Nb", "Nb", "Nb", "As", "As", "As", "As", "As", "Al", "Al", "Al", "Al", "Al", "As", "As", "As", "Al", "As", "Al", "As", "Al", "As", "Al", "As", "Al", "As", "Al", "As", "Al", "As", "Al", "As", "Al", "As", "Al", "As", "Al", "As", "Al", "As", "Al", "As", "Al", "As", "Al", "As", "Al", "As", "Al", "As", "Al", "As", "Al", "As", "Al", "As", "Al", "As", "As", "As", "As", "Al", "Al", "Al", "Al", "Al", "As", "As", "As", "Al", "Al", "As", "Al", "As", "Al", "Al", "Al", "As", "As", "As", "As", "Nb", "Nb", "Nb", "Nb", "Nb", "Nb", "Nb", "Nb", "Nb", "Nb", "Nb", "Nb", "Nb", "Nb", "Nb", "Nb", "Nb", "Nb", "Nb", "Nb", "Nb", "Nb", "Nb", "Nb", "Nb", "Nb", "Nb", "Nb", "Nb", "Nb"], "cartesian_positions_angstrom": [[-1.912, 5.812, -15.191], [0.106, 8.651, -15.186], [-4.587, 7.697, -15.098], [0.767, 3.898, -15.09], [-2.569, 10.559, -15.083], [2.81, 6.781, -15.086], [0.436, 6.283, -13.595], [-2.258, 8.191, -13.573], [-1.571, 3.46, -13.582], [-4.925, 10.094, -13.544], [-4.264, 5.351, -13.499], [-6.915, 7.257, -13.427], [-1.927, 5.878, -11.985], [0.048, 8.638, -12.037], [-4.561, 7.728, -11.856], [0.715, 3.934, -11.797], [-2.602, 10.564, -11.882], [2.816, 6.866, -11.671], [0.341, 6.368, -10.854], [-4.922, 10.081, -10.865], [-1.742, 3.602, -10.814], [-2.246, 8.197, -10.648], [-6.771, 7.195, -10.465], [-4.236, 5.28, -10.466], [2.043, 5.754, -9.003], [-6.122, 8.375, -8.057], [-2.033, 8.629, -8.093], [-1.937, 2.806, -8.224], [-3.989, 4.31, -8.114], [0.106, 4.297, -8.022], [-4.164, 9.875, -7.927], [-4.014, 5.676, -6.021], [-2.007, 7.095, -6.021], [-8.028, 5.676, -6.021], [-6.021, 7.095, -6.021], [0.0, 5.676, -6.021], [-2.007, 1.419, -6.021], [-2.007, 8.514, -4.014], [-4.014, 4.257, -4.014], [-6.021, 8.514, -4.014], [-4.014, 9.934, -4.014], [-2.007, 2.838, -4.014], [0.0, 4.257, -4.014], [-4.014, 5.676, -2.007], [-2.007, 7.095, -2.007], [0.0, 0.0, -2.007], [-6.021, 7.095, -2.007], [0.0, 5.676, -2.007], [-2.007, 1.419, -2.007], [-2.007, 8.514, 0.0], [-4.014, 4.257, 0.0], [-6.021, 8.514, 0.0], [-4.014, 9.934, 0.0], [-2.007, 2.838, 0.0], [0.0, 4.257, 0.0], [-4.014, 5.676, 2.007], [-2.007, 7.095, 2.007], [-8.028, 5.676, 2.007], [-6.021, 7.095, 2.007], [0.0, 5.676, 2.007], [-2.007, 1.419, 2.007], [-2.007, 8.514, 4.014], [-4.014, 4.257, 4.014], [2.007, 2.838, 4.014], [-4.014, 9.934, 4.014], [-2.007, 2.838, 4.014], [0.0, 4.257, 4.014], [-4.014, 5.676, 6.021], [-2.007, 7.095, 6.021], [-8.028, 5.676, 6.021], [-6.021, 7.095, 6.021], [0.0, 5.676, 6.021], [-2.007, 1.419, 6.021], [0.008, 4.233, 8.005], [-4.037, 9.956, 8.024], [-4.02, 4.266, 8.027], [-2.028, 2.84, 8.007], [-2.029, 8.544, 8.046], [-5.992, 8.463, 8.078], [-0.031, 5.775, 9.916], [-4.014, 11.46, 9.963], [1.954, 7.159, 10.049], [-2.047, 7.15, 10.103], [-5.884, 6.955, 10.108], [-3.832, 5.381, 10.243], [-2.55, 3.337, 11.666], [-0.242, 4.21, 11.721], [1.848, 2.996, 11.822], [-4.164, 10.047, 11.924], [-2.502, 8.256, 12.265], [-0.577, 4.751, 14.034], [-4.072, 11.383, 14.033], [-3.262, 6.578, 13.999], [1.456, 7.504, 14.075], [-1.372, 9.563, 14.06], [-6.16, 8.569, 14.297], [-3.03, 4.223, 15.172], [-0.951, 7.174, 15.232], [-5.646, 6.184, 15.244], [-3.715, 8.952, 15.301], [-0.364, 2.346, 15.512], [1.676, 5.222, 15.536], [-0.682, 4.757, 16.914], [-3.324, 6.64, 16.82], [-4.003, 11.333, 16.951], [-1.323, 9.464, 16.848], [1.33, 7.59, 16.969], [-6.02, 8.505, 17.046], [-3.011, 4.274, 18.461], [-0.994, 7.113, 18.459], [-5.645, 6.143, 18.509], [-3.658, 8.976, 18.504], [-0.332, 2.365, 18.598], [1.677, 5.207, 18.593], [-3.974, 11.338, 20.21], [-1.305, 9.445, 20.084], [1.339, 7.564, 20.162], [-5.98, 8.503, 20.223], [-3.306, 6.618, 20.07], [-0.661, 4.749, 20.151], [1.712, 5.2, 21.806], [-3.644, 8.969, 21.703], [-0.955, 7.069, 21.683], [-0.299, 2.349, 21.808], [-5.647, 6.144, 21.758], [-2.952, 4.242, 21.699]]}}, {"contact_face": "(110)", "contact_strains_percent": [5.3, 5.3], "area_angstrom2": 68.4, "formula": "Al42As43Nb59", "electron_barrier_eV": 0.36, "hole_barrier_eV": 1.64, "interface_energy_J_per_m2": 0.72, "rough_electron_barriers_at_the_semiconductors_upper_and_lower_faces_from_the_field_in_its_middle_eV": [0.22, 0.49], "k_mesh": [4, 4, 1], "largest_force_eV_per_angstrom": 0.066, "relaxation_settled": true, "thickest_mixed_layer_angstrom": 0.4, "contact_atoms": 59, "contact_atoms_over_3.6_angstrom_from_the_semiconductors": 40, "structure_from_the_learned_potential": {"lattice_angstrom": [[4.014, 5.676, 0.0], [-8.028, 5.676, 0.0], [0.037, 2.788, 43.784]], "species": ["Nb", "Nb", "Nb", "Nb", "Nb", "Nb", "Nb", "Nb", "Nb", "Nb", "Nb", "Nb", "Nb", "Nb", "Nb", "Nb", "As", "Al", "As", "As", "Al", "Al", "As", "Nb", "Al", "Al", "As", "Al", "As", "As", "As", "As", "As", "Al", "Al", "Al", "Al", "Al", "Al", "As", "As", "As", "Al", "As", "Al", "As", "Al", "As", "Al", "As", "Al", "As", "Al", "As", "Al", "As", "Al", "As", "Al", "As", "Al", "As", "Al", "As", "Al", "As", "Al", "As", "Al", "As", "Al", "As", "Al", "As", "Al", "As", "Al", "As", "Al", "As", "Al", "As", "Al", "As", "As", "As", "As", "Al", "Al", "Al", "Al", "Al", "As", "Al", "As", "As", "Nb", "Nb", "As", "Al", "Al", "As", "As", "Al", "Nb", "Nb", "Nb", "Nb", "Nb", "Nb", "Nb", "Nb", "Nb", "Nb", "Nb", "Nb", "Nb", "Nb", "Nb", "Nb", "Nb", "Nb", "Nb", "Nb", "Nb", "Nb", "Nb", "Nb", "Nb", "Nb", "Nb", "Nb", "Nb", "Nb", "Nb", "Nb", "Nb", "Nb", "Nb", "Nb", "Nb", "Nb", "Nb", "Nb"], "cartesian_positions_angstrom": [[-3.051, 10.56, -18.549], [-5.087, 7.696, -18.53], [1.955, 4.904, -18.522], [-4.037, 4.863, -18.483], [-0.076, 2.048, -18.464], [-2.047, 7.687, -18.456], [-1.068, 4.879, -18.451], [0.963, 7.724, -18.416], [-4.119, 9.068, -16.422], [-5.977, 6.249, -16.325], [0.89, 3.469, -16.299], [-1.132, 9.112, -16.246], [3.068, 6.222, -16.211], [0.061, 6.359, -16.195], [-2.98, 6.292, -16.193], [-2.16, 3.407, -16.17], [-4.677, 7.522, -14.375], [-3.125, 10.47, -14.373], [0.645, 1.798, -14.286], [-1.573, 7.453, -14.264], [-0.926, 4.856, -14.253], [-4.085, 4.837, -14.256], [1.683, 7.18, -14.165], [2.062, 4.501, -14.157], [-6.025, 8.31, -12.168], [-2.026, 2.785, -12.043], [-3.99, 9.949, -12.062], [-1.984, 8.453, -12.013], [-0.005, 4.274, -12.018], [-4.018, 4.215, -11.907], [2.013, 7.063, -10.038], [-6.01, 7.084, -10.057], [-2.016, 7.07, -10.014], [-4.003, 11.356, -10.052], [-0.008, 5.683, -10.017], [-4.008, 5.674, -9.973], [-2.0, 2.825, -8.023], [-6.018, 8.531, -8.024], [-2.01, 8.515, -8.012], [-4.006, 9.937, -8.049], [-0.003, 4.249, -8.032], [-4.012, 4.236, -8.011], [-4.014, 5.676, -6.021], [-2.007, 7.095, -6.021], [-8.028, 5.676, -6.021], [-6.021, 7.095, -6.021], [0.0, 5.676, -6.021], [-2.007, 1.419, -6.021], [-2.007, 8.514, -4.014], [-4.014, 4.257, -4.014], [-6.021, 8.514, -4.014], [-4.014, 9.934, -4.014], [-2.007, 2.838, -4.014], [0.0, 4.257, -4.014], [-4.014, 5.676, -2.007], [-2.007, 7.095, -2.007], [0.0, 0.0, -2.007], [-6.021, 7.095, -2.007], [0.0, 5.676, -2.007], [-2.007, 1.419, -2.007], [-2.007, 8.514, 0.0], [-4.014, 4.257, 0.0], [-6.021, 8.514, 0.0], [-4.014, 9.934, 0.0], [-2.007, 2.838, 0.0], [0.0, 4.257, 0.0], [-4.014, 5.676, 2.007], [-2.007, 7.095, 2.007], [-8.028, 5.676, 2.007], [-6.021, 7.095, 2.007], [0.0, 5.676, 2.007], [-2.007, 1.419, 2.007], [-2.007, 8.514, 4.014], [-4.014, 4.257, 4.014], [2.007, 2.838, 4.014], [-4.014, 9.934, 4.014], [-2.007, 2.838, 4.014], [0.0, 4.257, 4.014], [-4.014, 5.676, 6.021], [-2.007, 7.095, 6.021], [-8.028, 5.676, 6.021], [-6.021, 7.095, 6.021], [0.0, 5.676, 6.021], [-2.007, 1.419, 6.021], [-3.986, 4.253, 8.028], [-4.038, 9.905, 8.034], [-0.011, 4.255, 8.078], [-2.002, 8.555, 7.984], [-1.989, 2.831, 8.006], [-6.049, 8.502, 8.009], [-3.928, 5.644, 10.03], [-4.081, 11.265, 10.066], [2.0, 7.094, 9.996], [-0.008, 5.669, 10.086], [-1.976, 7.225, 10.039], [-6.024, 7.087, 10.107], [-6.006, 4.909, 12.116], [-3.959, 7.614, 12.112], [-4.571, 10.175, 12.32], [-2.074, 2.052, 12.358], [-1.153, 7.782, 12.388], [-3.392, 5.001, 12.407], [0.032, 4.797, 12.416], [1.136, 1.947, 12.4], [-5.083, 6.288, 14.24], [-2.965, 9.058, 14.25], [-0.134, 0.58, 14.283], [2.005, 3.551, 14.293], [-3.962, 3.406, 14.336], [-2.034, 6.166, 14.332], [-0.97, 3.401, 14.33], [0.904, 6.292, 14.351], [-6.054, 4.837, 16.498], [-4.043, 7.678, 16.504], [2.991, 4.834, 16.498], [0.99, 1.996, 16.518], [-0.022, 4.828, 16.538], [-3.039, 4.839, 16.532], [-1.048, 7.676, 16.56], [-2.026, 1.998, 16.572], [-2.04, 6.253, 18.733], [-1.024, 3.41, 18.736], [1.984, 3.406, 18.708], [-5.046, 6.255, 18.709], [-4.044, 3.419, 18.728], [0.973, 6.252, 18.735], [-0.019, 0.574, 18.706], [-3.035, 9.09, 18.713], [-3.037, 4.83, 20.928], [-2.033, 1.99, 20.921], [0.979, 1.986, 20.9], [-6.044, 4.83, 20.91], [-1.028, 7.671, 20.924], [-0.024, 4.832, 20.92], [2.989, 4.832, 20.9], [-4.038, 7.667, 20.903], [-4.039, 3.409, 23.134], [0.97, 6.258, 23.111], [-0.019, 0.57, 23.091], [-3.021, 9.076, 23.114], [-2.03, 6.254, 23.129], [-1.028, 3.411, 23.108], [1.989, 3.408, 23.094], [-5.034, 6.244, 23.111]]}, "structure_relaxed_in_r2scan": {"lattice_angstrom": [[4.014, 5.676, 0.0], [-8.028, 5.676, 0.0], [0.032, 2.748, 43.693]], "species": ["Nb", "Nb", "Nb", "Nb", "Nb", "Nb", "Nb", "Nb", "Nb", "Nb", "Nb", "Nb", "Nb", "Nb", "Nb", "Nb", "As", "Al", "As", "As", "Al", "Al", "As", "Nb", "Al", "Al", "As", "Al", "As", "As", "As", "As", "As", "Al", "Al", "Al", "Al", "Al", "Al", "As", "As", "As", "Al", "As", "Al", "As", "Al", "As", "Al", "As", "Al", "As", "Al", "As", "Al", "As", "Al", "As", "Al", "As", "Al", "As", "Al", "As", "Al", "As", "Al", "As", "Al", "As", "Al", "As", "Al", "As", "Al", "As", "Al", "As", "Al", "As", "Al", "As", "Al", "As", "As", "As", "As", "Al", "Al", "Al", "Al", "Al", "As", "Al", "As", "As", "Nb", "Nb", "As", "Al", "Al", "As", "As", "Al", "Nb", "Nb", "Nb", "Nb", "Nb", "Nb", "Nb", "Nb", "Nb", "Nb", "Nb", "Nb", "Nb", "Nb", "Nb", "Nb", "Nb", "Nb", "Nb", "Nb", "Nb", "Nb", "Nb", "Nb", "Nb", "Nb", "Nb", "Nb", "Nb", "Nb", "Nb", "Nb", "Nb", "Nb", "Nb", "Nb", "Nb", "Nb", "Nb", "Nb"], "cartesian_positions_angstrom": [[-3.038, 10.575, -18.54], [-5.073, 7.705, -18.512], [1.968, 4.928, -18.523], [-4.015, 4.891, -18.468], [-0.07, 2.052, -18.467], [-2.025, 7.725, -18.438], [-1.04, 4.906, -18.426], [0.986, 7.771, -18.407], [-4.112, 9.073, -16.395], [-6.017, 6.243, -16.316], [0.94, 3.451, -16.334], [-1.102, 9.163, -16.247], [3.033, 6.188, -16.228], [0.099, 6.366, -16.205], [-2.953, 6.278, -16.181], [-2.11, 3.379, -16.138], [-4.71, 7.488, -14.365], [-3.115, 10.494, -14.335], [0.511, 1.856, -14.336], [-1.578, 7.537, -14.286], [-0.894, 4.896, -14.245], [-4.105, 4.873, -14.217], [1.642, 7.066, -14.094], [2.047, 4.458, -14.135], [-6.06, 8.312, -12.158], [-2.025, 2.785, -12.058], [-3.979, 9.939, -12.06], [-1.981, 8.451, -12.001], [-0.022, 4.271, -12.002], [-4.017, 4.202, -11.886], [2.014, 7.064, -10.034], [-6.012, 7.086, -10.052], [-2.017, 7.069, -9.993], [-4.004, 11.352, -10.061], [-0.008, 5.687, -10.017], [-4.01, 5.675, -9.981], [-2.002, 2.824, -8.038], [-6.019, 8.531, -8.039], [-2.013, 8.52, -8.02], [-4.009, 9.945, -8.039], [-0.003, 4.253, -8.024], [-4.012, 4.243, -8.001], [-4.014, 5.676, -6.021], [-2.007, 7.095, -6.021], [-8.028, 5.676, -6.021], [-6.021, 7.095, -6.021], [0.0, 5.676, -6.021], [-2.007, 1.419, -6.021], [-2.007, 8.514, -4.014], [-4.014, 4.257, -4.014], [-6.021, 8.514, -4.014], [-4.014, 9.934, -4.014], [-2.007, 2.838, -4.014], [0.0, 4.257, -4.014], [-4.014, 5.676, -2.007], [-2.007, 7.095, -2.007], [0.0, 0.0, -2.007], [-6.021, 7.095, -2.007], [0.0, 5.676, -2.007], [-2.007, 1.419, -2.007], [-2.007, 8.514, 0.0], [-4.014, 4.257, 0.0], [-6.021, 8.514, 0.0], [-4.014, 9.934, 0.0], [-2.007, 2.838, 0.0], [0.0, 4.257, 0.0], [-4.014, 5.676, 2.007], [-2.007, 7.095, 2.007], [-8.028, 5.676, 2.007], [-6.021, 7.095, 2.007], [0.0, 5.676, 2.007], [-2.007, 1.419, 2.007], [-2.007, 8.514, 4.014], [-4.014, 4.257, 4.014], [2.007, 2.838, 4.014], [-4.014, 9.934, 4.014], [-2.007, 2.838, 4.014], [0.0, 4.257, 4.014], [-4.014, 5.676, 6.021], [-2.007, 7.095, 6.021], [-8.028, 5.676, 6.021], [-6.021, 7.095, 6.021], [0.0, 5.676, 6.021], [-2.007, 1.419, 6.021], [-3.993, 4.281, 8.032], [-4.059, 9.908, 8.027], [-0.019, 4.264, 8.058], [-2.011, 8.576, 8.002], [-2.0, 2.836, 8.022], [-6.072, 8.495, 8.03], [-3.933, 5.716, 10.008], [-4.096, 11.237, 10.093], [1.99, 7.076, 9.984], [-0.031, 5.662, 10.098], [-1.969, 7.266, 10.056], [-6.055, 7.099, 10.12], [-6.038, 4.94, 12.078], [-3.982, 7.635, 12.125], [-4.623, 10.207, 12.332], [-2.096, 2.225, 12.293], [-1.166, 7.794, 12.385], [-3.399, 4.984, 12.342], [-0.097, 4.763, 12.409], [1.155, 1.972, 12.447], [-5.043, 6.252, 14.235], [-2.974, 9.057, 14.231], [-0.054, 0.544, 14.334], [2.068, 3.499, 14.368], [-3.958, 3.4, 14.335], [-2.043, 6.156, 14.303], [-0.903, 3.317, 14.354], [0.951, 6.29, 14.254], [-6.022, 4.814, 16.506], [-4.01, 7.656, 16.518], [3.014, 4.822, 16.51], [1.026, 1.982, 16.515], [0.016, 4.845, 16.49], [-2.999, 4.815, 16.491], [-1.026, 7.657, 16.504], [-2.023, 1.961, 16.522], [-2.017, 6.245, 18.662], [-1.016, 3.391, 18.676], [2.003, 3.396, 18.674], [-5.021, 6.236, 18.67], [-4.038, 3.405, 18.664], [0.999, 6.26, 18.68], [0.007, 0.564, 18.675], [-3.016, 9.081, 18.667], [-3.035, 4.82, 20.878], [-2.037, 1.987, 20.865], [0.989, 1.978, 20.85], [-6.034, 4.821, 20.889], [-1.024, 7.682, 20.863], [-0.027, 4.833, 20.86], [2.998, 4.821, 20.863], [-4.02, 7.658, 20.86], [-4.039, 3.402, 23.084], [0.97, 6.254, 23.051], [-0.016, 0.553, 23.034], [-3.014, 9.058, 23.068], [-2.008, 6.256, 23.064], [-1.031, 3.405, 23.028], [1.988, 3.392, 23.037], [-5.011, 6.241, 23.065]]}}], "notes_on_the_results": {"notes": ["in cells 1 and 2 the two interfaces together are rich in the semiconductor's anions, as the search could choose among a face's endings and add atoms; a real contact with fewer to draw on could have another barrier", "the chemical potentials given are in the middle of the range that the two crystals allow; the search could add or remove atoms at those, as if from a reservoir, and the interface energy includes what that gained; had the two crystals been their only source, with pure elements left over, the same cells would give about 0.8 J/m², or less if those elements reacted in turn"]}, "run_times": ["structure search with the learned potential PET-MAD, 3 runs (86 to 144 atoms): 446 to 563 s each on 16 vCPUs (AMD EPYC, Intel Xeon).", "r²SCAN relaxation in our DFT code, 3 runs (86 to 144 atoms): 165 to 262 s each on 16 vCPUs (AMD EPYC, Intel Xeon).", "r²SCAN single point in our DFT code (86 atoms): 236 s on 16 vCPUs (AMD EPYC).", "r²SCAN single point in our DFT code, 2 runs (126 to 144 atoms): 129 to 205 s each on 16 vCPUs (AMD EPYC)."]}